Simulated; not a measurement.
{"formula": "CsSbPo2", "space_group": "P2_1/c", "property": "point defect", "of": {"defect": "Ba on Cs's site"}, "method": {"name": "HSE06 supercell at one k-point, with the atoms held where r²SCAN+rVV10 left them after a search in PBEsol, and corrected for its size", "program": "VASP 6.6.1, with our DFT code for the band gap and the permittivities, and pydefect 0.10.1 for the correction", "known_error": "Twenty donors' levels were 0.13 eV from measured ones on average, but the eight deeper than 0.1 eV were 0.3 off and the worst 1.2."}, "notes": ["Charges from +1 to −1 were calculated, in a supercell of 48 atoms whose images lie 11.1 Å apart. There, at one mean-value k-point, away from Γ, VASP relaxed twelve defect structures with PBEsol, and then, with r²SCAN+rVV10, the best at each charge that the defect held. A relaxation stops, often at its first step in the second functional, once it is predicted to gain under 4 meV more in the first or 8 meV in the second, and that gain is counted. One that runs out of steps may have up to 50 meV left. The size correction (after Kumagai and Oba) uses a static permittivity of 10 to 34 by axis.", "Only the nearest neighbours are listed, so longer bonds may be left out.", "A shallow level's depth isn't the hybrid's own, since the model takes its mass and permittivity from the study in r²SCAN.", "The remaining notes are on the crystal's structure and ground state.", "Rough estimates, from structures that learned potentials relaxed, put some other structures of this formula higher, and DFT didn't calculate them.", "Nearly all the compounds of Po from which the hull is built are copies of like elements' compounds, so a missing competing phase is likelier than usual.", "The ground state's band edges weren't searched for again with spin–orbit coupling, so its gap with that may be too wide. The ground state's two gaps alone don't show whether spin–orbit coupling has inverted the bands.", "Without spin–orbit coupling, the gap in r²SCAN+rVV10 of a compound of Pb, Bi or Po can be far wider than the real one, as it is in PbTe and Bi₂Te₃.", "With spin–orbit coupling a gap in r²SCAN+rVV10 is usually too narrow, unless the bands are inverted, so it needn't be nearer the real one than the gap without."], "structure": {"cell": {"a": 7.769, "b": 11.117, "c": 8.245, "beta": 103.47}, "sites": [["Cs", "4e", 0.1905, 0.0479, 0.2784], ["Sb", "4e", 0.4099, 0.6716, 0.3715], ["Po", "4e", 0.1449, 0.7564, 0.5354], ["Po", "4e", 0.3229, 0.0782, 0.7883]], "relaxed_in": "r²SCAN+rVV10", "starting_structure": "a guess, made by putting other elements into another crystal's structure, with its cell estimated from like compounds, by learned potentials and a fit to DFT's volumes"}, "values": {"host_band_gap_eV": 0.75, "stable_charges": [1, 0], "transition_levels": [{"charges": "+1/0", "above_valence_band_eV": 0.75, "below_conduction_band_eV": 0.0, "kind": "shallow donor"}]}, "ground_state": {"method": "r²SCAN+rVV10", "program": "our DFT code", "energy_above_hull_meV_per_atom": 20, "magnetic_order": "none"}, "notes_on_the_results": {"notes": ["VASP then ran HSE06 on four of the defect's structures and on the perfect cell, with the atoms held. Those are the states that were stable in r²SCAN or might become so, and the hybrid hasn't tested any other charge. The valence-band top is the perfect cell's highest level, moved by r²SCAN's step from its k-point to the true top, and the gap of 0.7 eV is HSE06's by our DFT code. These values leave out spin–orbit coupling, which narrows the ground state's gap by 0.19 eV.", "As the Fermi level rises through the gap, the defect's charge goes from +1 to 0. (+1/0) is shallow: no deeper state of its electron was found, and a hydrogen-like model with a calculated band mass of 0.21 free-electron masses binds it by under 0.01 eV. No negative state was found to be stable in the gap (though the crossing (+1/−1) lies only 0.25 eV inside the conduction band).", "Counting from the valence-band top, the study from r²SCAN+rVV10's energies, in the same gap, has (+1/0) shallow, under 0.01 eV from the conduction-band bottom by a hydrogen-like model.", "At a charge of +1, it has 9 Po at 3.68 to 4.22 Å, 4 Sb at 4.15 to 4.52 Å and 1 Cs at 4.90 Å, where Cs had 5 Sb at 3.85 to 4.85 Å, 9 Po at 3.91 to 4.41 Å and 1 Cs at 4.96 Å (of which 1 Sb is now 5.14 Å away), and lies 0.4 Å off the site, and 2 Po atoms have moved 1.4 Å off their sites."]}, "run_times": {"this_property": ["Our DFT code, r²SCAN single point (16 atoms, 12 k-points): 47 s on 4 vCPUs (Intel Xeon).", "Our DFT code, r²SCAN single point (16 atoms, 60 k-points): 35 s on 16 vCPUs (Intel Xeon).", "Our DFT code, r²SCAN single point with band energies, 3 runs (16 atoms, 45 k-points): from 19 s (bands at 4 k-points) to 62 s (bands at 100 k-points) on 16 vCPUs (Intel Xeon), summing to 2.1 min.", "Our DFT code, HSE06 single point with band energies (16 atoms, 20 k-points, bands at 5 k-points): 4.0 min on 32 vCPUs (AMD EPYC).", "Our DFT code, r²SCAN DFPT Γ-point phonons, permittivity and Born charges with their ground state (16 atoms, 60 k-points): 2.4 h on 16 vCPUs (Intel Xeon).", "pydefect, finite-size charge corrections, 20 runs: 2 to 3 s each on 4 vCPUs (AMD EPYC), summing to 50 s.", "Its runs, timed or not, include those on the perfect crystal, and the semilocal search for the defect's structures."]}}